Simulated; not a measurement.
{"formula": "BaV3O8", "space_group": "P2_1/m", "property": "electric field gradients and quadrupole couplings", "method": {"name": "r²SCAN+U (U = 1 eV on V)", "program": "dft", "known_error": "In our tests on 74 crystals, none a known magnet or with a U, 83 quadrupole couplings lay typically 10% from the measured ones, but small ones can be far off, and in four salts with nearly degenerate d orbitals Fe's Mössbauer splittings were mostly 1.6 to 3 times too large."}, "notes": ["The gradients are for atoms at rest. Vzz is the tensor's principal value of largest size. A coupling is the size of eQVzz/h, for the isotope's tabulated quadrupole moment Q (Stone, IAEA, INDC(NDS)-0833, 2021). A site's number counts its element's sites in the structure's order.", "The gradients are those of the magnetic state, whose order, uneven filling of the orbitals or slight distortion can give a site a gradient or an asymmetry that the structure's symmetry forbids. Where it makes a site's atoms differ, the largest is given. An NQR line leaves out the hyperfine field of that order, which would split it.", "The remaining notes are on the crystal's structure and ground state.", "r²SCAN+U can choose the wrong magnetic order, or give one to a crystal that really has none.", "A U can give moments to a compound with one d electron that really has none, as it does the metal SrVO₃, and VO₂, whose ions really pair."], "caution": "Some of these results are doubtful; see the notes after them.", "structure": {"cell": {"a": 7.436, "b": 5.542, "c": 8.218, "beta": 107.2}, "sites": [["Ba", "2e", 0.2142, 0.25, 0.4021], ["V", "2e", 0.0715, 0.25, 0.8644], ["V", "2e", 0.5844, 0.25, 0.8175], ["V", "2e", 0.7055, 0.25, 0.2808], ["O", "2e", 0.1687, 0.25, 0.0697], ["O", "2e", 0.5668, 0.25, 0.0115], ["O", "2e", 0.819, 0.25, 0.813], ["O", "2e", 0.8271, 0.25, 0.4834], ["O", "4f", 0.1335, 0.5022, 0.7742], ["O", "4f", 0.4765, 0.003, 0.6995]], "relaxed_in": "r²SCAN+U (U = 1 eV on V)", "starting_structure": "a calculated one from the Materials Project"}, "values": {"sites": {"Ba": {"Vzz_1e21_V_per_m2": -5.19, "asymmetry": 0.17, "isotope": "137Ba", "quadrupole_coupling_size_MHz": 29.6, "highest_NQR_line_MHz": 14.9}, "V1": {"Vzz_1e21_V_per_m2": 3.38, "asymmetry": 1.0, "isotope": "51V", "quadrupole_coupling_size_MHz": 4.24, "highest_NQR_line_MHz": 0.812}, "V2": {"Vzz_1e21_V_per_m2": -3.77, "asymmetry": 0.05, "Vzz_axis": "towards a neighbouring O", "isotope": "51V", "quadrupole_coupling_size_MHz": 4.74, "highest_NQR_line_MHz": 1.02}, "V3": {"Vzz_1e21_V_per_m2": 3.74, "asymmetry": 0.09, "Vzz_axis": "towards a neighbouring O", "isotope": "51V", "quadrupole_coupling_size_MHz": 4.7, "highest_NQR_line_MHz": 1.01}, "O1": {"Vzz_1e21_V_per_m2": 1.28, "asymmetry": 1.0, "isotope": "17O", "quadrupole_coupling_size_MHz": 0.79, "highest_NQR_line_MHz": 0.209}, "O2": {"Vzz_1e21_V_per_m2": 1.77, "asymmetry": 0.44, "isotope": "17O", "quadrupole_coupling_size_MHz": 1.1, "highest_NQR_line_MHz": 0.318}, "O3": {"Vzz_1e21_V_per_m2": 4.67, "asymmetry": 0.44, "isotope": "17O", "quadrupole_coupling_size_MHz": 2.89, "highest_NQR_line_MHz": 0.838}, "O4": {"Vzz_1e21_V_per_m2": -1.96, "asymmetry": 0.01, "isotope": "17O", "quadrupole_coupling_size_MHz": 1.21, "highest_NQR_line_MHz": 0.363}, "O5": {"Vzz_1e21_V_per_m2": -4.2, "asymmetry": 0.84, "isotope": "17O", "quadrupole_coupling_size_MHz": 2.6, "highest_NQR_line_MHz": 0.706}, "O6": {"Vzz_1e21_V_per_m2": 2.98, "asymmetry": 0.58, "isotope": "17O", "quadrupole_coupling_size_MHz": 1.85, "highest_NQR_line_MHz": 0.523}}}, "ground_state": {"method": "r²SCAN+U", "program": "dft", "energy_above_hull_meV_per_atom": 0, "magnetic_order": "antiferromagnetic"}, "notes_on_the_results": {"notes": ["By Löwdin's projections, V1's d orbitals hold 3.25 electrons, and dxy + dx²−y² − (dxz + dyz)/2 − dz² is +0.16, with z along the axis of Vzz; V2's d orbitals hold 3.23 electrons, and dxy + dx²−y² − (dxz + dyz)/2 − dz² is −0.14, with z along the axis of Vzz; V3's d orbitals hold 3.19 electrons, and dxy + dx²−y² − (dxz + dyz)/2 − dz² is +0.36, with z along the axis of Vzz. These counts move charge from anions to cations, so they compare only between sites with like neighbours, and to about 0.03 electron. A positive imbalance makes Vzz more positive, but uneven p orbitals, which aren't counted, often outweigh it.", "Where the asymmetry is near 1, Vzz's sign and axis say little.", "The remaining notes are on the crystal's structure and ground state.", "The electrons with a U may settle in several states, and this is the lowest that a search found in this cell."]}, "run_times": {"this_property": ["r²SCAN+U single point with electric field gradients (48 atoms, 60 k-points, spin-polarised): 1.9 min on 16 vCPUs (Intel Xeon).", "r²SCAN+U single point (48 atoms, 60 k-points, spin-polarised): 2.0 min on 16 vCPUs (AMD EPYC).", "Together these used 62 vCPU-minutes."]}}